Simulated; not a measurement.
{"formula": "CrTaNbO6", "space_group": "P4_2nm", "property": "dielectric response", "method": {"name": "PBEsol+U (U = 2.8 eV on Cr and 3.5 eV on Nb) perturbation theory, at 0 K, in its magnetic order and averaged over that order's domains", "program": "dft", "known_error": "In our tests of PBEsol on magnetic insulators, nearly all with a U, the electronic permittivity was typically 17% above the measured one (17 crystals, whose mean errors ran from 5 to 40%), and the static one typically 15% off, mostly too high, and at worst by about 43% (19, many measured at room temperature), but no tested crystal had a moment on a 4d or 5d metal."}, "notes": ["The indices and the reflectance, at normal incidence, hold well below the gap and above the vibrations, and the polarisability is by Clausius and Mossotti's relation. A single permittivity is a mean over directions, and the single index and the reflectance follow from the mean electronic permittivity. The principal indices are listed lowest first, and the birefringence is their spread.", "Tensors have x along a and y in the plane of a and b, and a Born tensor is that of the atom at its site's listed position, with a row for each direction of the field. An element's sites are numbered in the structure's order.", "The listed frequencies are harmonic, at Γ and transverse, with each degenerate set given once. Stability away from Γ wasn't calculated.", "The static permittivity is for a cell that keeps its shape, so it leaves out any part from a piezoelectric strain.", "The values leave out spin–orbit coupling.", "The remaining notes are on the crystal's structure and ground state.", "r²SCAN+U can choose the wrong magnetic order, or give one to a crystal that really has none."], "caution": "Some of these results are doubtful; see the notes after them.", "structure": {"cell": {"a": 4.692, "c": 9.154}, "sites": [["Cr", "2a", 0, 0, 0], ["Ta", "2a", 0, 0, 0.3391], ["Nb", "2a", 0, 0, 0.6646], ["O", "4c", 0.2031, 0.2031, 0.4954], ["O", "4c", 0.1969, 0.1969, 0.1686], ["O", "4c", 0.1995, 0.1995, 0.8368]], "relaxed_in": "r²SCAN+U (U = 1 eV on Cr)", "starting_structure": "a calculated one from the Alexandria database"}, "values": {"static_permittivity": 27.1, "electronic_permittivity": 6.8, "ionic_permittivity": 20.3, "refractive_index": 2.61, "principal_refractive_indices": [2.546, 2.546, 2.727], "birefringence": 0.181, "reflectance_below_the_gap": 0.199, "electronic_polarisability_Å3_per_formula_unit": 15.8, "static_permittivity_tensor": [[28.1, 0, 0], [0, 28.1, 0], [0, 0, 25.1]], "electronic_permittivity_tensor": [[6.48, 0, 0], [0, 6.48, 0], [0, 0, 7.44]], "born_charges_e": [{"site": "Cr", "mean": 3.55, "tensor": [[3.46, -0.58, 0], [-0.58, 3.46, 0], [0, 0, 3.74]]}, {"site": "Ta", "mean": 7.49, "tensor": [[7.06, -0.9, 0], [-0.9, 7.06, 0], [0, 0, 8.34]]}, {"site": "Nb", "mean": 5.4, "tensor": [[5.53, -1.75, 0], [-1.75, 5.53, 0], [0, 0, 5.14]]}, {"site": "O1", "mean": -2.38, "tensor": [[-2.25, -1.07, -0.39], [-1.07, -2.25, -0.39], [0.16, 0.16, -2.66]]}, {"site": "O2", "mean": -2.98, "tensor": [[-2.92, -1.75, 0.47], [-1.75, -2.92, 0.47], [0.44, 0.44, -3.09]]}, {"site": "O3", "mean": -2.86, "tensor": [[-2.86, -1.72, -0.34], [-1.72, -2.86, -0.34], [-0.43, -0.43, -2.86]]}], "infrared_active_frequencies_cm-1": [77, 157, 204, 230, 235, 261, 292, 306, 325, 344, 396, 418, 444, 472, 484, 495, 515, 536, 617, 636, 678, 771], "permittivity_that_each_adds": [1.4, 0.11, 2.75, 4.52, 1.4, 0.11, 0.52, 1.94, 0.74, 0.84, 2.49, 0.02, 0.04, 1.91, 0.07, 0.01, 0.0, 1.05, 0.0, 0.34, 0.03, 0.01], "other_optical_frequencies_cm-1": [141, 142, 198, 216, 246, 316, 324, 372, 401, 455, 551, 574, 624, 687, 804], "highest_polar_longitudinal_frequency_cm-1": 775}, "ground_state": {"method": "r²SCAN+U", "program": "dft", "energy_above_hull_meV_per_atom": 16, "magnetic_order": "antiferromagnetic", "kind_of_order_is_decided_in_this_method": false}, "notes_on_the_results": {"notes": ["In r²SCAN+U the gap is under 0.3 eV, so the crystal was relaxed again in PBEsol+U, with a U of 2.8 eV on Cr and 3.5 eV on Nb. These results are for that crystal, and the structure that is given is the one from which it began. The new cell is 0.2% smaller, and its gap on the k-mesh is 1.21 eV.", "The k-mesh may be coarse for the vibrations. It wasn't refined further, since a small error in their forces would change the static permittivity by under 4%.", "The least direct gap is only 1.22 eV in PBEsol+U, whose gaps are usually too narrow, so the electronic permittivity and the figures that grow with it may be too large. In our tests r²SCAN's ε∞ was 7% above measurement in GaAs, but 29% in Cu₂O, whose band edge has d states.", "Of the 20.3 that the ions add to the mean permittivity, 4.52 comes from the vibration at 230 cm⁻¹ (kinetic energy 47% Nb and 43% O), 2.75 from that at 204 cm⁻¹ (52% Ta, 25% O and 16% Nb) and 2.49 from that at 396 cm⁻¹ (58% Cr and 41% O). The lowest vibration that adds 0.1 or more is at 77 cm⁻¹ (73% Ta and 22% Nb), and adds 1.40. The polar vibrations' mean frequency, weighted by what each adds and taken over inverse squares, is 203 cm⁻¹.", "The lowest optical vibration's kinetic energy is 73% Ta and 22% Nb, and the highest one's 99% O.", "With so narrow a gap the electronic permittivity can be far off.", "The remaining notes are on the crystal's structure and ground state.", "The ground state's band edges weren't searched for again with spin–orbit coupling, so its gap with that may be too wide.", "The crystal has moments on Nb, which has no U, and in our tests on such compounds so narrow a gap in r²SCAN+U was typically a seventh of HSE06's."]}, "run_times": {"this_property": ["PBEsol+U single point, 2 runs (36 atoms, 24 k-points, spin-polarised): 44 to 69 s each on 4 vCPUs (Intel Xeon).", "PBEsol+U single point (36 atoms, 100 k-points, spin-polarised): 16 s on 16 vCPUs (AMD EPYC).", "PBEsol+U search for the lowest filling of the orbitals (36 atoms, 9 k-points, spin-polarised, light settings): 3.3 min on 4 vCPUs (Intel Xeon).", "PBEsol+U relaxation (36 atoms, 24 k-points, spin-polarised, 6 steps): 25 s on 16 vCPUs (Intel Xeon).", "PBEsol+U single point with band energies, 3 runs (36 atoms, 100 k-points, spin-polarised): from 36 s (bands at 28 k-points) to 70 s (bands at 22 k-points) on 16 vCPUs, summing to 2.4 min.", "PBEsol+U DFPT Γ-point phonons, permittivity and Born charges with their ground state (36 atoms, 64 k-points, further k-points of its own for the field's response, spin-polarised): 17 min on 16 vCPUs (Intel Xeon).", "Together these used 5.8 vCPU-hours."]}}